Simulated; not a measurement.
{"formula": "La8CoRh3", "space_group": "R-3m", "property": "relaxed structure and formation energy", "method": {"name": "r²SCAN", "program": "dft", "known_error": "On alloys and other crystals with few anions or none in our tests, it missed measured formation enthalpies by 0.05 eV per atom and volumes by 1.5% on average. Its competing phases and elements may have used any of our builds. Put on one zero, their energies agreed within 0.13 meV per atom in nine of ten, but about one magnetic run in fifty ended in another state."}, "notes": ["A learned potential took the relaxation's first steps, and DFT finished it. No distortion of lower symmetry was looked for, except any that an order of spins or orbitals brings, so the crystal may be unstable against one.", "The hull is built from a list of measured and predicted phases of these elements, in the same method. Most of those were relaxed by a learned potential and then loosely by DFT, which in a few left the potential's cell as it was.", "In our tests the cohesive energies of 22 transition metals missed by 0.4 eV per atom on average, and a compound carries its elements' errors in proportion.", "The states at the Fermi level are averaged over about 0.1 eV.", "A label such as La1 counts that element's sites, in the structure's order.", "The formation energy is relative to double hcp La, ferromagnetic fcc Co (lower in r²SCAN than its usual form) and fcc Rh.", "Our list of phases has no other structure of this formula, so none was compared.", "r²SCAN puts the magnetic metals Cr, Fe and Co too low in energy beside many of their compounds, so one that has been made can seem unstable, most of all where that element is among its competing phases. In our tests, the formation energies of CoSb, Co₂P, Zr₂Co, HfCo₂, FeGe, FeSi and Cr₃Si lay about 0.1 to 0.2 eV per atom above measured ones, but those of Pt's alloys with Cr or Fe (CrPt₃, FePt, FePt₃ and Fe₃Pt) lay about as far below."], "caution": "Some of these results are doubtful; see the notes after them.", "values": {"formation_energy_eV_per_atom": -0.441, "energy_above_hull_meV_per_atom": 47, "cohesive_energy_eV_per_atom": 4.82, "band_gap_eV": 0.0, "states_at_fermi_level_per_eV_per_atom": 0.88, "unenhanced_sommerfeld_coefficient_mJ_per_K2_per_mol_of_atoms": 2.08, "density_g_per_cm3": 6.48, "volume_Å3_per_atom": 31.58, "magnetic_order": "ferromagnetic", "kind_of_order_is_decided_in_this_method": false, "net_moment_μB_per_formula_unit": 1.56, "dimensions_of_bonding": 3, "is_polar": false, "nearest_neighbours_Å": {"La–Co": 2.79, "La–Rh": 2.85}, "neighbours": {"La1": "3 Rh at 2.85 Å and 6 La (3 at 3.87 and 3 at 3.97 Å)", "La2": "1 Co at 2.79 Å, 2 Rh at 2.88 Å and 8 La at 3.78 to 4.10 Å", "Co": "6 La at 2.79 Å [octahedron, angles 85 to 95°]", "Rh": "6 La (2 at 2.85 and 4 at 2.88 Å) [octahedron, angles 82 to 98°]"}, "lowest_mixture_of_other_formulas": [{"formula": "La7Rh3", "space_group": "P6_3mc", "share_of_atoms": 0.833, "formation_energy_eV_per_atom": -0.572, "structure_is_from": "the Materials Project"}, {"formula": "LaCo", "space_group": "P6_3/mmc", "share_of_atoms": 0.167, "formation_energy_eV_per_atom": -0.07, "structure_is_from": "our own calculations"}], "energy_above_that_mixture_meV_per_atom": 47}, "structure": {"cell": {"a": 8.455, "c": 18.366}, "sites": [["La", "6c", 0, 0, 0.2533], ["La", "18h", 0.1618, 0.8382, 0.0801], ["Co", "3a", 0, 0, 0], ["Rh", "9e", 0.5, 0, 0]], "relaxed_in": "r²SCAN", "before_relaxation": {"source": "a calculated one from the Alexandria database", "space_group": "R-3m", "cell": {"a": 8.448, "c": 18.473}, "sites": [["La", "6c", 0, 0, 0.2522], ["La", "18h", 0.1619, 0.8381, 0.0805], ["Co", "3a", 0, 0, 0], ["Rh", "9e", 0.5, 0, 0]]}}, "notes_on_the_results": {"notes": ["The relaxed crystal is itself among the listed phases, one from Alexandria.", "The magnetic order is undecided, since the lowest states are too close to rank with confidence. DFT often gives a metal weak moments that the real one lacks, so this one's may not be real."]}, "run_times": {"relaxation_and_ground_state": ["The learned potential PET-OMat, first guess at the structure, which DFT may not use (12 atoms): 7 s on 4 vCPUs (Intel Xeon).", "r²SCAN single point, 9 runs (12 atoms): from 24 s (5×5×5 k-mesh, light settings) to 2.1 min (5×5×5 k-mesh, spin-polarised, light settings) on 4 vCPUs (AMD EPYC), summing to 13 min.", "r²SCAN single point, 5 runs: from 13 s (12 atoms, 7×7×7 k-mesh) to 2.1 min (12 atoms, 5×5×5 k-mesh, spin-polarised, light settings) on 16 vCPUs (AMD EPYC), summing to 4.2 min.", "r²SCAN relaxation (12 atoms, 98 k-points, spin-polarised, 6 steps): 88 s on 16 vCPUs (AMD EPYC).", "r²SCAN single point with band energies (12 atoms, 7×7×7 k-mesh, bands at 91 k-points, spin-polarised): 2.5 min on 16 vCPUs (AMD EPYC).", "Together these used 3.0 vCPU-hours."]}}